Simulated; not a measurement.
{"formula": "Ba3CaTiWO9", "space_group": "P6_3mc", "property": "electric field gradients and quadrupole couplings", "method": {"name": "r²SCAN", "program": "dft", "known_error": "In our tests on 74 crystals, 83 quadrupole couplings of various elements lay typically 10% from the measured ones, and within 25% four times in five, though small ones can be far off."}, "notes": ["The gradients are for atoms at rest. Vzz is the tensor's principal value of largest size. A coupling is the size of eQVzz/h, for the isotope's tabulated quadrupole moment Q (Stone, IAEA, INDC(NDS)-0833, 2021). A site's number counts its element's sites in the structure's order.", "Spin–orbit coupling is left out, which can move the gradients at and beside W. In our tests it moved some heavy elements' by next to nothing, and Bi's in Bi₂Se₃ by over half.", "We haven't compared a gradient at W with measurement, so the known error doesn't cover it.", "The remaining notes are on the crystal's structure and ground state.", "In a wide-gap oxide of Ti, V, Nb, Ta, Mo or W, the gap in r²SCAN is typically 0 to 15% below the measured edge of absorption, by our tests."], "caution": "Some of these results are doubtful; see the notes after them.", "structure": {"cell": {"a": 5.927, "c": 14.751}, "sites": [["Ba", "2a", 0, 0, 0], ["Ba", "2b", "1/3", "2/3", 0.1365], ["Ba", "2b", "1/3", "2/3", 0.8444], ["Ca", "2a", 0, 0, 0.2436], ["Ti", "2b", "1/3", "2/3", 0.5977], ["W", "2b", "1/3", "2/3", 0.4038], ["O", "6c", 0.1749, 0.8251, 0.6527], ["O", "6c", 0.1781, 0.8219, 0.3379], ["O", "6c", 0.4817, 0.5183, 0.4902]], "relaxed_in": "r²SCAN", "starting_structure": "a calculated one from the Materials Project"}, "values": {"sites": {"Ba1": {"Vzz_1e21_V_per_m2": 1.15, "asymmetry": 0.0, "isotope": "137Ba", "quadrupole_coupling_size_MHz": 6.56, "highest_NQR_line_MHz": 3.28}, "Ba2": {"Vzz_1e21_V_per_m2": 7.1, "asymmetry": 0.0, "isotope": "137Ba", "quadrupole_coupling_size_MHz": 40.5, "highest_NQR_line_MHz": 20.3}, "Ba3": {"Vzz_1e21_V_per_m2": 1.13, "asymmetry": 0.0, "isotope": "137Ba", "quadrupole_coupling_size_MHz": 6.47, "highest_NQR_line_MHz": 3.24}, "Ca": {"Vzz_1e21_V_per_m2": -1.03, "asymmetry": 0.0, "isotope": "43Ca", "quadrupole_coupling_size_MHz": 1.01, "highest_NQR_line_MHz": 0.217}, "Ti": {"Vzz_1e21_V_per_m2": 3.4, "asymmetry": 0.0, "Vzz_axis": "along c", "isotope": "49Ti", "quadrupole_coupling_size_MHz": 20.3, "highest_NQR_line_MHz": 4.35}, "W": {"Vzz_1e21_V_per_m2": 2.11, "asymmetry": 0.0}, "O1": {"Vzz_1e21_V_per_m2": -1.48, "asymmetry": 0.22, "isotope": "17O", "quadrupole_coupling_size_MHz": 0.913, "highest_NQR_line_MHz": 0.272}, "O2": {"Vzz_1e21_V_per_m2": -1.29, "asymmetry": 0.6, "isotope": "17O", "quadrupole_coupling_size_MHz": 0.799, "highest_NQR_line_MHz": 0.226}, "O3": {"Vzz_1e21_V_per_m2": -2.22, "asymmetry": 0.95, "isotope": "17O", "quadrupole_coupling_size_MHz": 1.37, "highest_NQR_line_MHz": 0.366}}}, "ground_state": {"method": "r²SCAN", "program": "dft", "energy_above_hull_meV_per_atom": 20, "magnetic_order": "none"}, "notes_on_the_results": {"notes": ["Where the asymmetry is near 1, Vzz's sign and axis say little."]}, "run_times": {"this_property": ["r²SCAN single point with electric field gradients (30 atoms, 147 k-points): 14 s on 16 vCPUs (AMD EPYC)."]}}